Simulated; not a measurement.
{"material": "amorphous Al₇₉Si₁₂B₉ oxide", "family": "silicate glasses and oxynitrides", "design": {"base": "Al", "second": "Si", "second_percent": 12, "third": "B", "third_percent": 9, "fourth": null, "fourth_percent": 0, "nitrogen": 0}, "nominal_atomic_percent": {"Al": 30.86, "B": 3.52, "O": 60.94, "Si": 4.69}, "method": "One cell of this glass, which learned potentials quenched from the melt and DFT then relaxed. One cell's values scatter about the glass's. Springs kept the hot anions from pairing. So fast a quench leaves more disorder than a real glass has, and the composition may really crystallise or unmix. VASP then calculated the cells in r²SCAN+rVV10 at one k-point, without spin. A cell counts as relaxed if no force is over 0.15 eV/Å. A learned potential proposes how the ions follow a strain or a field, and directions in which it slides are pinned. That can leave one cell's modulus a fifth too high. The moduli are Voigt's averages, an upper bound. Neighbours are counted within 1.32 times the cation's usual distance to its three nearest anions, and their means are over the cations. The mean bond length averages each kind of bond's median. The formation energy is from the elements' crystals and molecules, whose runs had their own cutoff and k-meshes, with no correction. The electrons' responses are plain r²SCAN's. The spectrum is of independent electrons on a finer mesh, with the empty bands raised by HSE06's shift. Tauc's line is fitted where α is 30,000 to 200,000 per cm, and no gap is given where it ends well below the cells' lowest transitions. The index is at 633 nm, from ε∞ in a finite field, with that spectrum's dispersion.", "check_against_measurements": {"summary": "Against measurements on dense films and bulk glasses of oxides and oxynitrides, this method's mean error, and its root-mean-square error in a change, were: density 1% low and 5% (45 cases); Young's modulus 18% low and 21% (29 cases); index 1% high and 3% (34 cases); dielectric constant κ 3% low and 37% (76 cases); Tauc gap 13% low and 23% (31 cases, and 1 with no value). Over amorphous materials of all sorts, they were 1% high and 2% for 50 bond lengths, and 1% high and 13% for 53 coordination numbers. No formation energy or thermal conductivity was compared.", "properties": {"density": {"bar": "met", "least_change_taken_as_resolved": "12%"}, "Young's modulus": {"bar": "missed, with an error in a change of 21% (23% among films), against a bar of 11% and 64% for predicting no change", "least_change_taken_as_resolved": "26%"}, "refractive index": {"bar": "missed, with an error in a change of 4.1% among films, against a bar of 3.5% and 19% for predicting no change", "least_change_taken_as_resolved": "7%"}, "dielectric constant κ": {"bar": "missed, with an error in a change of 37% (45% among films), against a bar of 15% and 90% for predicting no change", "least_change_taken_as_resolved": "45%"}, "Tauc gap": {"bar": "missed, with an error in a change of 23%, against a bar of 9% and 39% for predicting no change", "least_change_taken_as_resolved": "26%"}, "mean bond length": {"bar": "missed, with an error in a change of 2.7% among films, against a bar of 2% and 22% for predicting no change", "least_change_taken_as_resolved": "4%"}, "mean coordination number": {"bar": "missed, with an error in a change of 13% (15% among films), against a bar of 10% and 69% for predicting no change", "least_change_taken_as_resolved": "17%"}}}, "atoms_in_the_cell": {"Al": 31, "B": 3, "O": 61, "Si": 5}, "density_g_per_cm3": 3.094, "youngs_modulus_gpa": 157.375, "mean_coordination": 4.564, "mean_bond_length_angstrom": 1.78, "formation_energy_ev_per_atom": -3.133, "static_dielectric_constant": 8.329, "refractive_index": 1.656, "tauc_gap_ev": 6.023, "bulk_modulus_gpa": 126.776, "shear_modulus_gpa": 60.851, "electronic_dielectric_constant": 2.707, "hse06_gap_between_levels_at_gamma_ev": 5.868, "failures": [], "structure_from_the_learned_potential": {"cubic_cell_side_angstrom": 10.224, "positions_angstrom": {"Al": [[0.827, 7.647, 8.773], [2.329, 0.821, 1.623], [3.677, 3.765, 0.902], [7.468, 9.597, 1.946], [5.847, 6.917, 9.212], [2.781, 1.414, 9.195], [9.716, 2.613, 9.655], [8.628, 8.895, 4.909], [5.293, 0.258, 7.683], [7.197, 6.202, 5.713], [4.052, 8.023, 1.623], [6.27, 4.467, 1.023], [7.52, 4.469, 3.787], [0.694, 4.08, 1.873], [3.869, 0.892, 4.816], [9.628, 4.679, 7.855], [3.591, 5.726, 2.91], [10.143, 3.223, 4.958], [1.739, 2.897, 7.26], [8.45, 7.404, 7.889], [0.168, 9.825, 0.65], [10.136, 5.999, 4.239], [3.81, 4.598, 8.0], [1.134, 0.261, 3.984], [2.739, 3.322, 4.087], [8.029, 9.728, 9.398], [5.76, 8.333, 3.845], [1.624, 8.411, 5.754], [6.899, 4.331, 8.301], [5.57, 3.094, 5.918], [0.31, 0.086, 7.923]], "B": [[3.356, 6.436, 9.762], [2.444, 5.903, 5.694], [4.825, 10.139, 2.389]], "O": [[7.92, 0.919, 2.584], [3.187, 7.275, 5.887], [0.571, 3.479, 8.474], [3.561, 5.043, 9.783], [10.101, 1.522, 4.207], [0.204, 7.109, 2.899], [7.907, 0.428, 5.166], [5.1, 1.176, 1.848], [7.123, 8.046, 8.987], [2.511, 1.527, 3.382], [4.981, 10.013, 3.858], [2.506, 4.081, 2.327], [5.375, 3.944, 7.502], [2.395, 6.948, 9.067], [1.133, 6.587, 5.415], [8.221, 7.787, 6.173], [1.797, 0.196, 10.172], [0.251, 4.351, 3.586], [4.854, 6.413, 7.785], [8.36, 5.935, 4.371], [4.765, 4.818, 1.887], [2.963, 5.207, 4.488], [6.293, 4.67, 5.065], [0.592, 5.482, 0.871], [4.64, 7.185, 3.099], [4.443, 7.263, 0.051], [0.683, 8.058, 0.353], [8.688, 9.17, 0.813], [3.505, 9.668, 1.936], [7.517, 8.608, 3.55], [4.649, 8.93, 7.391], [9.718, 4.387, 6.16], [9.878, 6.384, 8.318], [0.062, 2.74, 1.05], [7.113, 0.211, 7.773], [4.863, 1.225, 6.324], [9.59, 0.803, 9.516], [4.59, 0.816, 9.259], [7.174, 2.559, 6.598], [7.575, 5.74, 7.407], [1.281, 8.777, 7.442], [9.487, 1.175, 6.958], [1.72, 1.149, 7.759], [9.374, 8.896, 8.442], [4.33, 2.747, 4.619], [5.78, 7.442, 5.476], [0.135, 9.143, 4.844], [6.446, 5.365, 9.748], [6.899, 0.555, 0.126], [2.568, 5.065, 6.835], [8.407, 3.653, 8.908], [1.635, 2.904, 5.48], [2.971, 2.201, 0.609], [5.73, 9.04, 1.863], [5.536, 3.026, 0.202], [2.6, 6.881, 1.801], [7.533, 4.391, 2.102], [8.28, 2.976, 4.32], [3.181, 2.965, 8.269], [2.483, 9.896, 5.068], [0.834, 10.196, 2.253]], "Si": [[4.594, 7.548, 6.64], [5.551, 1.394, 0.3], [0.932, 6.91, 1.498], [7.921, 1.169, 6.715], [8.495, 1.446, 3.919]]}}, "structure_relaxed_by_dft": {"cubic_cell_side_angstrom": 10.214, "positions_angstrom": {"Al": [[0.828, 7.647, 8.759], [2.322, 0.825, 1.617], [3.668, 3.77, 0.893], [7.457, 9.583, 1.932], [5.842, 6.908, 9.202], [2.779, 1.419, 9.181], [9.709, 2.606, 9.652], [8.615, 8.889, 4.907], [5.285, 0.259, 7.674], [7.195, 6.2, 5.714], [4.054, 8.014, 1.617], [6.277, 4.456, 1.02], [7.51, 4.473, 3.785], [0.692, 4.071, 1.873], [3.864, 0.897, 4.814], [9.613, 4.672, 7.861], [3.59, 5.713, 2.902], [10.132, 3.221, 4.952], [1.737, 2.915, 7.25], [8.443, 7.392, 7.888], [0.164, 9.816, 0.65], [10.125, 6.007, 4.221], [3.805, 4.599, 7.993], [1.133, 0.263, 3.983], [2.738, 3.317, 4.077], [8.023, 9.711, 9.387], [5.756, 8.318, 3.838], [1.62, 8.405, 5.745], [6.888, 4.314, 8.292], [5.564, 3.095, 5.909], [0.317, 0.089, 7.915]], "B": [[3.346, 6.438, 9.754], [2.435, 5.893, 5.687], [4.816, 10.131, 2.391]], "O": [[7.902, 0.913, 2.579], [3.177, 7.266, 5.885], [0.573, 3.478, 8.483], [3.548, 5.04, 9.775], [10.089, 1.522, 4.201], [0.206, 7.114, 2.889], [7.89, 0.43, 5.161], [5.105, 1.178, 1.854], [7.116, 8.039, 8.977], [2.51, 1.525, 3.378], [4.967, 9.996, 3.863], [2.502, 4.08, 2.322], [5.364, 3.942, 7.493], [2.395, 6.953, 9.045], [1.119, 6.583, 5.408], [8.21, 7.785, 6.174], [1.78, 0.214, 10.157], [0.247, 4.352, 3.58], [4.844, 6.403, 7.78], [8.356, 5.932, 4.373], [4.77, 4.797, 1.887], [2.952, 5.202, 4.477], [6.288, 4.671, 5.063], [0.582, 5.471, 0.87], [4.635, 7.169, 3.097], [4.442, 7.262, 0.046], [0.691, 8.055, 0.345], [8.685, 9.151, 0.813], [3.499, 9.66, 1.921], [7.511, 8.6, 3.547], [4.644, 8.922, 7.379], [9.71, 4.356, 6.173], [9.87, 6.375, 8.316], [0.079, 2.716, 1.058], [7.103, 0.218, 7.774], [4.862, 1.229, 6.315], [9.566, 0.801, 9.506], [4.586, 0.814, 9.245], [7.167, 2.568, 6.605], [7.568, 5.73, 7.406], [1.285, 8.777, 7.431], [9.48, 1.167, 6.948], [1.716, 1.162, 7.75], [9.375, 8.882, 8.441], [4.332, 2.749, 4.607], [5.774, 7.428, 5.469], [0.13, 9.138, 4.84], [6.435, 5.357, 9.737], [6.885, 0.521, 0.141], [2.555, 5.045, 6.827], [8.397, 3.645, 8.912], [1.637, 2.896, 5.467], [2.992, 2.195, 0.611], [5.724, 9.018, 1.869], [5.558, 3.017, 0.191], [2.601, 6.867, 1.79], [7.547, 4.406, 2.098], [8.265, 2.978, 4.313], [3.177, 2.969, 8.268], [2.481, 9.884, 5.06], [0.834, 10.181, 2.254]], "Si": [[4.589, 7.536, 6.632], [5.546, 1.386, 0.3], [0.931, 6.905, 1.486], [7.914, 1.173, 6.709], [8.482, 1.447, 3.912]]}}, "run_times": ["melt and quench on the learned potential PET-MAD-S 1.6 (with VASP's single points, to correct its pressure), 6 runs (97 to 102 atoms): 6,407 to 7,447 s each on 4 vCPUs (AMD EPYC).", "r²SCAN+rVV10 relaxation in VASP, 6 runs (97 to 102 atoms): 224 to 416 s each on 16 vCPUs (AMD EPYC).", "r²SCAN response to a field in VASP, 4 runs (97 to 100 atoms): 492 to 719 s each on 16 vCPUs (AMD EPYC).", "r²SCAN+rVV10 force constants in VASP, 4 runs (97 to 100 atoms): 397 to 549 s each on 16 vCPUs (AMD EPYC).", "r²SCAN+rVV10 elastic constants in VASP, 6 runs (97 to 102 atoms): 505 to 7,185 s each on 16 vCPUs (AMD EPYC, Intel Xeon).", "HSE06 levels in VASP, 4 runs (97 to 100 atoms): 76 to 114 s each on 16 vCPUs (AMD EPYC, Intel Xeon).", "r²SCAN optical spectrum in VASP, 4 runs (97 to 100 atoms): 295 to 844 s each on 16 vCPUs (AMD EPYC)."]}